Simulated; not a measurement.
{"formula": "Sm2NiMnO6", "space_group": "P2_1/c", "property": "infrared spectrum", "method": {"name": "r²SCAN+U (U = 2.4 eV on Ni and 1.7 eV on Mn), from the harmonic vibrations at Γ and the Born charges, with those charges from Berry phases, and with the electronic permittivity in HSE06", "program": "our DFT code", "known_error": "In our tests of r²SCAN on 200 measured infrared and Raman lines of 41 crystals, half of the frequencies were within 1.6% and nine in ten within 7%, soft ones worst, but no intensity was compared with a measurement; none of those tests used our PAW files with 4f in the core or was on a magnet."}, "notes": ["By symmetry, the optical modes are 12Ag + 12Bg, seen in Raman spectra alone; and 17Au + 16Bu, seen in infrared spectra alone.", "Only a few kinds of bond are examined in naming a mode's motion, so it may also stretch others.", "The lines are at their harmonic, transverse frequencies. Stability away from Γ wasn't calculated. Intensities are areas, averaged over directions and for a mole of the formula as it's written. A relative one has the largest as 100, and is null where symmetry forbids the line. Brackets give the direction of the field that is absorbed. Only the main shares of the kinetic energy are given.", "The remaining notes are on the crystal's structure and ground state.", "Sm is calculated as trivalent, with its 4f electrons held in the core, so their moment and levels are left out. Its PAW file is pslibrary's, regenerated with an added f projector that was set by agreement with VASP.", "Sm's empty 4f level may really lie below the conduction band, and narrow the gap.", "In our tests on oxides, the gap in r²SCAN with a U missed measured ones by 0.5 eV on average, and was about as often too wide as too narrow.", "r²SCAN+U can choose the wrong magnetic order, or give one to a crystal that really has none."], "caution": "Some of these results are doubtful; see the notes after them.", "values": {"infrared_active_lines": 33, "strongest_line_cm-1": 452, "its_intensity_km_per_mol": 1187, "total_intensity_km_per_mol": 8739, "highest_polar_longitudinal_frequency_cm-1": 689, "lines": [{"frequency_cm-1": 93, "symmetry": "Au (∥ b)", "relative_intensity": 0, "raman_active": false, "kinetic_energy": "Sm 88%"}, {"frequency_cm-1": 105, "symmetry": "Ag", "relative_intensity": null, "raman_active": true, "kinetic_energy": "Sm 94%"}, {"frequency_cm-1": 107, "symmetry": "Bg", "relative_intensity": null, "raman_active": true, "kinetic_energy": "Sm 97%"}, {"frequency_cm-1": 124, "symmetry": "Au (∥ b)", "relative_intensity": 0, "raman_active": false, "kinetic_energy": "Sm 84%"}, {"frequency_cm-1": 133, "symmetry": "Bu (⊥ b)", "relative_intensity": 0, "raman_active": false, "kinetic_energy": "Sm 84%"}, {"frequency_cm-1": 143, "symmetry": "Ag", "relative_intensity": null, "raman_active": true, "kinetic_energy": "Sm 97%"}, {"frequency_cm-1": 145, "symmetry": "Ag", "relative_intensity": null, "raman_active": true, "kinetic_energy": "Sm 93%"}, {"frequency_cm-1": 161, "symmetry": "Bg", "relative_intensity": null, "raman_active": true, "kinetic_energy": "Sm 97%"}, {"frequency_cm-1": 168, "symmetry": "Bg", "relative_intensity": null, "raman_active": true, "kinetic_energy": "Sm 90%"}, {"frequency_cm-1": 178, "symmetry": "Bu (⊥ b)", "relative_intensity": 28, "raman_active": false, "kinetic_energy": "Sm 37%, Ni 28%, O 22%"}, {"frequency_cm-1": 180, "symmetry": "Au (∥ b)", "relative_intensity": 0, "raman_active": false, "kinetic_energy": "Ni 47%, O 26%, Mn 18%"}, {"frequency_cm-1": 180, "symmetry": "Bu (⊥ b)", "relative_intensity": 18, "raman_active": false, "kinetic_energy": "Ni 39%, Sm 30%, O 16%"}, {"frequency_cm-1": 188, "symmetry": "Bu (⊥ b)", "relative_intensity": 13, "raman_active": false, "kinetic_energy": "Ni 37%, O 34%, Mn 19%"}, {"frequency_cm-1": 194, "symmetry": "Au (∥ b)", "relative_intensity": 15, "raman_active": false, "kinetic_energy": "Ni 39%, Sm 35%"}, {"frequency_cm-1": 219, "symmetry": "Au (∥ b)", "relative_intensity": 3, "raman_active": false, "kinetic_energy": "Ni 69%, Mn 16%"}, {"frequency_cm-1": 236, "symmetry": "Bg", "relative_intensity": null, "raman_active": true, "kinetic_energy": "O 97%"}, {"frequency_cm-1": 251, "symmetry": "Ag", "relative_intensity": null, "raman_active": true, "kinetic_energy": "O 90%"}, {"frequency_cm-1": 272, "symmetry": "Au (∥ b)", "relative_intensity": 15, "raman_active": false, "kinetic_energy": "O 45%, Mn 38%, Ni 16%"}, {"frequency_cm-1": 275, "symmetry": "Au (∥ b)", "relative_intensity": 0, "raman_active": false, "kinetic_energy": "O 41%, Ni 39%"}, {"frequency_cm-1": 275, "symmetry": "Bu (⊥ b)", "relative_intensity": 48, "raman_active": false, "kinetic_energy": "Ni 55%, O 33%"}, {"frequency_cm-1": 276, "symmetry": "Bg", "relative_intensity": null, "raman_active": true, "kinetic_energy": "O 99%"}, {"frequency_cm-1": 284, "symmetry": "Bu (⊥ b)", "relative_intensity": 2, "raman_active": false, "kinetic_energy": "Ni 36%, O 33%, Mn 18%"}, {"frequency_cm-1": 292, "symmetry": "Au (∥ b)", "relative_intensity": 43, "raman_active": false, "kinetic_energy": "Ni 50%, O 28%, Mn 18%"}, {"frequency_cm-1": 293, "symmetry": "Bu (⊥ b)", "relative_intensity": 39, "raman_active": false, "kinetic_energy": "Ni 57%, O 27%, Mn 16%"}, {"frequency_cm-1": 295, "symmetry": "Ag", "relative_intensity": null, "raman_active": true, "kinetic_energy": "O 98%"}, {"frequency_cm-1": 324, "symmetry": "Au (∥ b)", "relative_intensity": 1, "raman_active": false, "kinetic_energy": "O 78%, Mn 17%"}, {"frequency_cm-1": 339, "symmetry": "Ag", "relative_intensity": null, "raman_active": true, "kinetic_energy": "O 98%"}, {"frequency_cm-1": 340, "symmetry": "Bg", "relative_intensity": null, "raman_active": true, "kinetic_energy": "O 94%"}, {"frequency_cm-1": 350, "symmetry": "Bu (⊥ b)", "relative_intensity": 0, "raman_active": false, "kinetic_energy": "O 79%, Mn 15%"}, {"frequency_cm-1": 356, "symmetry": "Au (∥ b)", "relative_intensity": 0, "raman_active": false, "kinetic_energy": "O 79%"}, {"frequency_cm-1": 373, "symmetry": "Bu (⊥ b)", "relative_intensity": 4, "raman_active": false, "kinetic_energy": "O 81%"}, {"frequency_cm-1": 387, "symmetry": "Ag", "relative_intensity": null, "raman_active": true, "kinetic_energy": "O 98%"}, {"frequency_cm-1": 402, "symmetry": "Au (∥ b)", "relative_intensity": 11, "raman_active": false, "kinetic_energy": "O 76%, Mn 17%"}, {"frequency_cm-1": 407, "symmetry": "Bu (⊥ b)", "relative_intensity": 13, "raman_active": false, "kinetic_energy": "O 49%, Mn 44%"}, {"frequency_cm-1": 410, "symmetry": "Bg", "relative_intensity": null, "raman_active": true, "kinetic_energy": "O 97%"}, {"frequency_cm-1": 421, "symmetry": "Au (∥ b)", "relative_intensity": 60, "raman_active": false, "kinetic_energy": "O 55%, Mn 44%"}, {"frequency_cm-1": 437, "symmetry": "Bu (⊥ b)", "relative_intensity": 87, "raman_active": false, "kinetic_energy": "O 64%, Mn 34%"}, {"frequency_cm-1": 452, "symmetry": "Bu (⊥ b)", "relative_intensity": 100, "raman_active": false, "kinetic_energy": "O 65%, Mn 33%"}, {"frequency_cm-1": 463, "symmetry": "Ag", "relative_intensity": null, "raman_active": true, "kinetic_energy": "O 100%"}, {"frequency_cm-1": 470, "symmetry": "Au (∥ b)", "relative_intensity": 25, "raman_active": false, "kinetic_energy": "O 77%, Mn 21%"}, {"frequency_cm-1": 475, "symmetry": "Ag", "relative_intensity": null, "raman_active": true, "kinetic_energy": "O 100%"}, {"frequency_cm-1": 475, "symmetry": "Bg", "relative_intensity": null, "raman_active": true, "kinetic_energy": "O 99%"}, {"frequency_cm-1": 490, "symmetry": "Bu (⊥ b)", "relative_intensity": 4, "raman_active": false, "kinetic_energy": "O 92%"}, {"frequency_cm-1": 498, "symmetry": "Bg", "relative_intensity": null, "raman_active": true, "kinetic_energy": "O 100%", "motion": "stretches Ni–O and Mn–O"}, {"frequency_cm-1": 506, "symmetry": "Au (∥ b)", "relative_intensity": 9, "raman_active": false, "kinetic_energy": "O 90%", "motion": "stretches Ni–O"}, {"frequency_cm-1": 509, "symmetry": "Ag", "relative_intensity": null, "raman_active": true, "kinetic_energy": "O 100%", "motion": "stretches Mn–O and Ni–O"}, {"frequency_cm-1": 516, "symmetry": "Ag", "relative_intensity": null, "raman_active": true, "kinetic_energy": "O 100%", "motion": "stretches Mn–O and Ni–O"}, {"frequency_cm-1": 530, "symmetry": "Bg", "relative_intensity": null, "raman_active": true, "kinetic_energy": "O 100%"}, {"frequency_cm-1": 531, "symmetry": "Bu (⊥ b)", "relative_intensity": 0, "raman_active": false, "kinetic_energy": "O 87%", "motion": "stretches Mn–O"}, {"frequency_cm-1": 541, "symmetry": "Au (∥ b)", "relative_intensity": 61, "raman_active": false, "kinetic_energy": "O 90%", "motion": "stretches Mn–O and Ni–O"}, {"frequency_cm-1": 552, "symmetry": "Au (∥ b)", "relative_intensity": 7, "raman_active": false, "kinetic_energy": "O 87%", "motion": "stretches Mn–O and Ni–O"}, {"frequency_cm-1": 564, "symmetry": "Bu (⊥ b)", "relative_intensity": 48, "raman_active": false, "kinetic_energy": "O 91%", "motion": "stretches Mn–O and Ni–O"}, {"frequency_cm-1": 570, "symmetry": "Bu (⊥ b)", "relative_intensity": 77, "raman_active": false, "kinetic_energy": "O 87%", "motion": "stretches Mn–O and Ni–O"}, {"frequency_cm-1": 588, "symmetry": "Au (∥ b)", "relative_intensity": 0, "raman_active": false, "kinetic_energy": "O 73%, Mn 26%", "motion": "stretches Mn–O"}, {"frequency_cm-1": 608, "symmetry": "Bg", "relative_intensity": null, "raman_active": true, "kinetic_energy": "O 99%", "motion": "stretches Ni–O and Mn–O"}, {"frequency_cm-1": 633, "symmetry": "Bg", "relative_intensity": null, "raman_active": true, "kinetic_energy": "O 99%", "motion": "stretches Mn–O and Ni–O"}, {"frequency_cm-1": 647, "symmetry": "Ag", "relative_intensity": null, "raman_active": true, "kinetic_energy": "O 100%", "motion": "stretches Mn–O and Ni–O"}]}, "structure": {"cell": {"a": 5.33, "b": 5.533, "c": 9.277, "beta": 124.92}, "sites": [["Sm", "4e", 0.2351, 0.0594, 0.7494], ["Ni", "2a", 0, 0, 0], ["Mn", "2d", 0.5, 0, 0.5], ["O", "4e", 0.1666, 0.1953, 0.4547], ["O", "4e", 0.259, 0.7141, 0.4519], ["O", "4e", 0.3474, 0.0236, 0.2584]], "relaxed_in": "r²SCAN+U (U = 2.4 eV on Ni and 1.7 eV on Mn)", "starting_structure": "a calculated one from the Materials Project"}, "ground_state": {"method": "r²SCAN+U", "program": "our DFT code", "energy_above_hull_meV_per_atom": 0, "magnetic_order_without_4f_moments": "ferromagnetic"}, "notes_on_the_results": {"notes": ["The field's k-mesh was a little too coarse. So HSE06's response is corrected by half of the change that PBEsol+U shows from that mesh to a converged one, since HSE06's electronic permittivity changed by about that share in our tests. Uncorrected, the mean electronic permittivity is 5.42. In our tests HSE06's electronic permittivity was 5% below the measured one in MnO, and 7 to 25% below PBEsol+U's in four oxides.", "The second strongest line, at 437 cm⁻¹, is 87% as strong as the strongest, so a small error could make them change places.", "The Born charges, as means over directions and each element's atoms, are 4.05 for Sm, 2.38 for Ni, 4.00 for Mn and −2.41 for O. A line's dipole needn't follow from the mean Born charges, since their principal values run from −3.56 to −1.61 for O."]}, "run_times": {"this_property": ["Our DFT code, r²SCAN+U finite-difference Γ-point phonons with their ground state (20 atoms, 72 k-points, spin-polarised): 15 min on 16 vCPUs (AMD EPYC).", "Our DFT code, r²SCAN+U single point with Berry-phase polarisation, 31 runs (20 atoms, 144 k-points, spin-polarised): 21 to 50 s each on 16 vCPUs (AMD EPYC), summing to 19 min.", "Our DFT code, HSE06 single point (20 atoms, 24 k-points, spin-polarised): 3.2 min on 16 vCPUs (AMD EPYC).", "Our DFT code, HSE06 DFPT permittivity and Born charges with their ground state (20 atoms, 24 k-points, spin-polarised): 23 min on 32 vCPUs (AMD EPYC).", "Our DFT code, PBEsol+U single point (20 atoms, 36 k-points, spin-polarised): 27 s on 4 vCPUs (AMD EPYC).", "Our DFT code, PBEsol+U single point (20 atoms, 200 k-points, spin-polarised): 21 s on 16 vCPUs (AMD EPYC).", "Our DFT code, PBEsol+U single point with band energies, 3 runs (20 atoms, 200 k-points, spin-polarised): from 29 s (bands at 10 k-points) to 38 s (bands at 98 k-points) on 16 vCPUs (AMD EPYC), summing to 98 s.", "Our DFT code, PBEsol+U DFPT permittivity and Born charges with their ground state, 2 runs (20 atoms, spin-polarised): 1.7 min (24 k-points) and 6.1 min (72 k-points, 384-point k-mesh for the field's response in a reduced basis) on 16 vCPUs (AMD EPYC).", "Together these used 25 vCPU-hours."]}}